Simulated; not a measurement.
{"series": "dissociative adsorption, as the crystal changes (reaction: Ge₂H₆(g) → Ge₂H₅* + H*; face: (001)-2×1; cover of the other sites: none; site: the two atoms of one dimer)", "what_changes": "the crystal", "about": "These values are gathered from the members' own records, and the series may have further members that aren't given here. A pair of members is compared in the methods that have both. The methods disagree on it if two put it in opposite orders, each by more than any stated margin, and it's otherwise too close to tell if one is within that margin. Signs are counted likewise. A percentage is null where the mean size is within the margin. Agreement between methods doesn't show that they're right.", "quantities": [{"quantity": "the barrier from the lowest earlier minimum on the surface to the saddle, in eV", "methods_and_checks": ["Plane-wave PAW DFT on slabs in the DFT code, with no zero-point terms. A learned potential proposed the structures, r²SCAN+rVV10 converged them, and any other method is a single point on those. This sort of step missed our check against measurements. Against 3 measured activation energies of hydrides' and HCl's sticking on Si(001) and Ge(001), with zero-point terms added and the lowest of our mechanisms for each, r²SCAN+rVV10 was off by 0.33 eV on average (98% of their mean size), and too low in each. On the same structures the error was 0.26 eV (77%) in HSE06-D3(BJ), 0.21 eV (62%) in rev-vdW-DF2, 0.19 eV (57%) in RPBE. An apparent activation energy of sticking is only a rough measure of the saddle's energy from the gas. RPBE has no dispersion term, so can put a state that dispersion binds, as it does a large adsorbed molecule, far too high. The methods' agreement is therefore also counted without it."], "members": [{"member": "Ge, at the two atoms of one dimer (bare Ge and bare Ge)", "r²SCAN+rVV10": 0.56, "HSE06-D3(BJ)": 0.68, "rev-vdW-DF2": 0.62, "RPBE": 0.57}, {"member": "Si, at the two atoms of one dimer (bare Si and bare Si)", "r²SCAN+rVV10": 0.29, "HSE06-D3(BJ)": 0.36, "rev-vdW-DF2": 0.32, "RPBE": 0.25}], "agreement": {"margin": 0.03, "all methods but RPBE": {"on_each_member's_sign": {"agree": 2, "disagree": 0}, "on_each_pair's_order": {"agree": 1, "disagree": 0}}, "all methods": {"on_each_member's_sign": {"agree": 2, "disagree": 0}, "on_each_pair's_order": {"agree": 1, "disagree": 0}}, "HSE06-D3(BJ) against r²SCAN+rVV10": {"on_each_member's_sign": {"agree": 2, "disagree": 0}, "on_each_pair's_order": {"agree": 1, "disagree": 0}, "mean_difference": 0.095, "mean_absolute_difference_as_percent_of_the_mean_size": 22.4, "mean_absolute_difference_in_changes_between_members_as_percent_of_their_mean_size": 18.5}, "rev-vdW-DF2 against r²SCAN+rVV10": {"on_each_member's_sign": {"agree": 2, "disagree": 0}, "on_each_pair's_order": {"agree": 1, "disagree": 0}, "mean_difference": 0.045, "mean_absolute_difference_as_percent_of_the_mean_size": 10.6, "mean_absolute_difference_in_changes_between_members_as_percent_of_their_mean_size": 11.1}, "RPBE against r²SCAN+rVV10": {"on_each_member's_sign": {"agree": 2, "disagree": 0}, "on_each_pair's_order": {"agree": 1, "disagree": 0}, "mean_difference": -0.015, "mean_absolute_difference_as_percent_of_the_mean_size": 5.9, "mean_absolute_difference_in_changes_between_members_as_percent_of_their_mean_size": 18.5}}}, {"quantity": "the largest rise on the whole way from the reactants to the products, any desorption included, in eV", "methods_and_checks": ["Plane-wave PAW DFT on slabs in the DFT code, with no zero-point terms. A learned potential proposed the structures, r²SCAN+rVV10 converged them, and any other method is a single point on those. This sort of step missed our check against measurements. Against 3 measured activation energies of hydrides' and HCl's sticking on Si(001) and Ge(001), with zero-point terms added and the lowest of our mechanisms for each, r²SCAN+rVV10 was off by 0.33 eV on average (98% of their mean size), and too low in each. On the same structures the error was 0.26 eV (77%) in HSE06-D3(BJ), 0.21 eV (62%) in rev-vdW-DF2, 0.19 eV (57%) in RPBE. An apparent activation energy of sticking is only a rough measure of the saddle's energy from the gas. RPBE has no dispersion term, so can put a state that dispersion binds, as it does a large adsorbed molecule, far too high. The methods' agreement is therefore also counted without it."], "members": [{"member": "Ge, at the two atoms of one dimer (bare Ge and bare Ge)", "r²SCAN+rVV10": 0.56, "HSE06-D3(BJ)": 0.68, "rev-vdW-DF2": 0.62, "RPBE": 0.76}, {"member": "Si, at the two atoms of one dimer (bare Si and bare Si)", "r²SCAN+rVV10": 0.29, "HSE06-D3(BJ)": 0.36, "rev-vdW-DF2": 0.32, "RPBE": 0.31}], "agreement": {"margin": 0.03, "all methods but RPBE": {"on_each_member's_sign": {"agree": 2, "disagree": 0}, "on_each_pair's_order": {"agree": 1, "disagree": 0}}, "all methods": {"on_each_member's_sign": {"agree": 2, "disagree": 0}, "on_each_pair's_order": {"agree": 1, "disagree": 0}}, "HSE06-D3(BJ) against r²SCAN+rVV10": {"on_each_member's_sign": {"agree": 2, "disagree": 0}, "on_each_pair's_order": {"agree": 1, "disagree": 0}, "mean_difference": 0.095, "mean_absolute_difference_as_percent_of_the_mean_size": 22.4, "mean_absolute_difference_in_changes_between_members_as_percent_of_their_mean_size": 18.5}, "rev-vdW-DF2 against r²SCAN+rVV10": {"on_each_member's_sign": {"agree": 2, "disagree": 0}, "on_each_pair's_order": {"agree": 1, "disagree": 0}, "mean_difference": 0.045, "mean_absolute_difference_as_percent_of_the_mean_size": 10.6, "mean_absolute_difference_in_changes_between_members_as_percent_of_their_mean_size": 11.1}, "RPBE against r²SCAN+rVV10": {"on_each_member's_sign": {"agree": 2, "disagree": 0}, "on_each_pair's_order": {"agree": 1, "disagree": 0}, "mean_difference": 0.11, "mean_absolute_difference_as_percent_of_the_mean_size": 25.9, "mean_absolute_difference_in_changes_between_members_as_percent_of_their_mean_size": 66.7}}}, {"quantity": "the saddle's energy from the gas, in eV", "methods_and_checks": ["Plane-wave PAW DFT on slabs in the DFT code, with no zero-point terms. A learned potential proposed the structures, r²SCAN+rVV10 converged them, and any other method is a single point on those. This sort of step missed our check against measurements. Against 3 measured activation energies of hydrides' and HCl's sticking on Si(001) and Ge(001), with zero-point terms added and the lowest of our mechanisms for each, r²SCAN+rVV10 was off by 0.33 eV on average (98% of their mean size), and too low in each. On the same structures the error was 0.26 eV (77%) in HSE06-D3(BJ), 0.21 eV (62%) in rev-vdW-DF2, 0.19 eV (57%) in RPBE. An apparent activation energy of sticking is only a rough measure of the saddle's energy from the gas. RPBE has no dispersion term, so can put a state that dispersion binds, as it does a large adsorbed molecule, far too high. The methods' agreement is therefore also counted without it."], "members": [{"member": "Ge, at the two atoms of one dimer (bare Ge and bare Ge)", "r²SCAN+rVV10": -0.05, "HSE06-D3(BJ)": -0.11, "rev-vdW-DF2": 0.11, "RPBE": 0.76}, {"member": "Si, at the two atoms of one dimer (bare Si and bare Si)", "r²SCAN+rVV10": -0.42, "HSE06-D3(BJ)": -0.56, "rev-vdW-DF2": -0.36, "RPBE": 0.31}], "agreement": {"margin": 0.03, "all methods but RPBE": {"on_each_member's_sign": {"agree": 1, "disagree": 1}, "on_each_pair's_order": {"agree": 1, "disagree": 0}}, "all methods": {"on_each_member's_sign": {"agree": 0, "disagree": 2}, "on_each_pair's_order": {"agree": 1, "disagree": 0}}, "HSE06-D3(BJ) against r²SCAN+rVV10": {"on_each_member's_sign": {"agree": 2, "disagree": 0}, "on_each_pair's_order": {"agree": 1, "disagree": 0}, "mean_difference": -0.1, "mean_absolute_difference_as_percent_of_the_mean_size": 42.6, "mean_absolute_difference_in_changes_between_members_as_percent_of_their_mean_size": 21.6}, "rev-vdW-DF2 against r²SCAN+rVV10": {"on_each_member's_sign": {"agree": 1, "disagree": 1}, "on_each_pair's_order": {"agree": 1, "disagree": 0}, "mean_difference": 0.11, "mean_absolute_difference_as_percent_of_the_mean_size": 46.8, "mean_absolute_difference_in_changes_between_members_as_percent_of_their_mean_size": 27.0}, "RPBE against r²SCAN+rVV10": {"on_each_member's_sign": {"agree": 0, "disagree": 2}, "on_each_pair's_order": {"agree": 1, "disagree": 0}, "mean_difference": 0.77, "mean_absolute_difference_as_percent_of_the_mean_size": 327.7, "mean_absolute_difference_in_changes_between_members_as_percent_of_their_mean_size": 21.6}}}, {"quantity": "the adsorption energy, in eV", "methods_and_checks": ["Plane-wave PAW DFT on slabs in the DFT code, with no zero-point terms. A learned potential proposed the structures, r²SCAN+rVV10 converged them, and any other method is a single point on those. This sort of step missed our check against measurements. Against 3 measured activation energies of hydrides' and HCl's sticking on Si(001) and Ge(001), with zero-point terms added and the lowest of our mechanisms for each, r²SCAN+rVV10 was off by 0.33 eV on average (98% of their mean size), and too low in each. On the same structures the error was 0.26 eV (77%) in HSE06-D3(BJ), 0.21 eV (62%) in rev-vdW-DF2, 0.19 eV (57%) in RPBE. An apparent activation energy of sticking is only a rough measure of the saddle's energy from the gas. RPBE has no dispersion term, so can put a state that dispersion binds, as it does a large adsorbed molecule, far too high. The methods' agreement is therefore also counted without it."], "members": [{"member": "Ge, at the two atoms of one dimer (bare Ge and bare Ge)", "r²SCAN+rVV10": -0.61, "HSE06-D3(BJ)": -0.79, "rev-vdW-DF2": -0.51, "RPBE": 0.2}, {"member": "Si, at the two atoms of one dimer (bare Si and bare Si)", "r²SCAN+rVV10": -0.71, "HSE06-D3(BJ)": -0.91, "rev-vdW-DF2": -0.68, "RPBE": 0.05}], "agreement": {"margin": 0.03, "all methods but RPBE": {"on_each_member's_sign": {"agree": 2, "disagree": 0}, "on_each_pair's_order": {"agree": 1, "disagree": 0}}, "all methods": {"on_each_member's_sign": {"agree": 0, "disagree": 2}, "on_each_pair's_order": {"agree": 1, "disagree": 0}}, "HSE06-D3(BJ) against r²SCAN+rVV10": {"on_each_member's_sign": {"agree": 2, "disagree": 0}, "on_each_pair's_order": {"agree": 1, "disagree": 0}, "mean_difference": -0.19, "mean_absolute_difference_as_percent_of_the_mean_size": 28.8, "mean_absolute_difference_in_changes_between_members_as_percent_of_their_mean_size": 20.0}, "rev-vdW-DF2 against r²SCAN+rVV10": {"on_each_member's_sign": {"agree": 2, "disagree": 0}, "on_each_pair's_order": {"agree": 1, "disagree": 0}, "mean_difference": 0.065, "mean_absolute_difference_as_percent_of_the_mean_size": 9.8, "mean_absolute_difference_in_changes_between_members_as_percent_of_their_mean_size": 70.0}, "RPBE against r²SCAN+rVV10": {"on_each_member's_sign": {"agree": 0, "disagree": 2}, "on_each_pair's_order": {"agree": 1, "disagree": 0}, "mean_difference": 0.785, "mean_absolute_difference_as_percent_of_the_mean_size": 118.9, "mean_absolute_difference_in_changes_between_members_as_percent_of_their_mean_size": 50.0}}}, {"quantity": "the reaction energy, in eV", "methods_and_checks": ["Plane-wave PAW DFT on slabs in the DFT code, with no zero-point terms. A learned potential proposed the structures, r²SCAN+rVV10 converged them, and any other method is a single point on those. This sort of step missed our check against measurements. Against 3 measured activation energies of hydrides' and HCl's sticking on Si(001) and Ge(001), with zero-point terms added and the lowest of our mechanisms for each, r²SCAN+rVV10 was off by 0.33 eV on average (98% of their mean size), and too low in each. On the same structures the error was 0.26 eV (77%) in HSE06-D3(BJ), 0.21 eV (62%) in rev-vdW-DF2, 0.19 eV (57%) in RPBE. An apparent activation energy of sticking is only a rough measure of the saddle's energy from the gas. RPBE has no dispersion term, so can put a state that dispersion binds, as it does a large adsorbed molecule, far too high. The methods' agreement is therefore also counted without it."], "members": [{"member": "Ge, at the two atoms of one dimer (bare Ge and bare Ge)", "r²SCAN+rVV10": -1.99, "HSE06-D3(BJ)": -2.13, "rev-vdW-DF2": -1.59, "RPBE": -0.89}, {"member": "Si, at the two atoms of one dimer (bare Si and bare Si)", "r²SCAN+rVV10": -2.78, "HSE06-D3(BJ)": -2.92, "rev-vdW-DF2": -2.55, "RPBE": -1.83}], "agreement": {"margin": 0.03, "all methods but RPBE": {"on_each_member's_sign": {"agree": 2, "disagree": 0}, "on_each_pair's_order": {"agree": 1, "disagree": 0}}, "all methods": {"on_each_member's_sign": {"agree": 2, "disagree": 0}, "on_each_pair's_order": {"agree": 1, "disagree": 0}}, "HSE06-D3(BJ) against r²SCAN+rVV10": {"on_each_member's_sign": {"agree": 2, "disagree": 0}, "on_each_pair's_order": {"agree": 1, "disagree": 0}, "mean_difference": -0.14, "mean_absolute_difference_as_percent_of_the_mean_size": 5.9, "mean_absolute_difference_in_changes_between_members_as_percent_of_their_mean_size": 0.0}, "rev-vdW-DF2 against r²SCAN+rVV10": {"on_each_member's_sign": {"agree": 2, "disagree": 0}, "on_each_pair's_order": {"agree": 1, "disagree": 0}, "mean_difference": 0.315, "mean_absolute_difference_as_percent_of_the_mean_size": 13.2, "mean_absolute_difference_in_changes_between_members_as_percent_of_their_mean_size": 21.5}, "RPBE against r²SCAN+rVV10": {"on_each_member's_sign": {"agree": 2, "disagree": 0}, "on_each_pair's_order": {"agree": 1, "disagree": 0}, "mean_difference": 1.02, "mean_absolute_difference_as_percent_of_the_mean_size": 43.0, "mean_absolute_difference_in_changes_between_members_as_percent_of_their_mean_size": 19.0}}}]}